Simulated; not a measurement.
{"formula": "CaRu2Zn2C", "space_group": "P4/mmm", "property": "relaxed structure and formation energy", "method": {"name": "r²SCAN", "program": "dft", "known_error": "On alloys and other crystals with few anions or none in our tests, it missed measured formation enthalpies by 0.05 eV per atom and volumes by 1.5% on average. Its competing phases and elements may have used any of our builds. Put on one zero, their energies agreed within 0.13 meV per atom in nine of ten, but about one magnetic run in fifty ended in another state."}, "notes": ["A learned potential took the relaxation's first steps, and DFT finished it. No distortion of lower symmetry was looked for, except any that an order of spins or orbitals brings, so the crystal may be unstable against one.", "The hull is built from a list of measured and predicted phases of these elements, in the same method. Most of those were relaxed by a learned potential and then loosely by DFT, which in a few left the potential's cell as it was.", "In our tests the cohesive energies of 22 transition metals missed by 0.4 eV per atom on average, and a compound carries its elements' errors in proportion.", "The states at the Fermi level are averaged over about 0.1 eV.", "Our list of phases has no other structure of this formula, so none was compared."], "values": {"formation_energy_eV_per_atom": -0.194, "energy_above_hull_meV_per_atom": 0, "cohesive_energy_eV_per_atom": 4.4, "band_gap_eV": 0.0, "states_at_fermi_level_per_eV_per_atom": 0.46, "unenhanced_sommerfeld_coefficient_mJ_per_K2_per_mol_of_atoms": 1.09, "density_g_per_cm3": 6.99, "volume_Å3_per_atom": 15.25, "magnetic_order": "none", "dimensions_of_bonding": 3, "is_polar": false, "nearest_neighbours_Å": {"Ru–C": 2.04, "Zn–Zn": 2.44, "Ca–C": 2.76}, "neighbours": {"Ca": "2 C at 2.76 Å (180° apart), 8 Zn at 3.13 Å and 8 Ru at 3.43 Å", "Ru": "2 C at 2.04 Å (180° apart), 4 Zn at 2.55 Å, 4 Ru at 2.88 Å and 4 Ca at 3.43 Å", "Zn": "1 Zn at 2.44 Å, 4 Ru at 2.55 Å and 4 Ca at 3.13 Å [1 more Zn at 3.08 Å]", "C": "4 Ru at 2.04 Å and 2 Ca at 2.76 Å [CRu₄Ca₂ octahedron, uneven bonds]"}, "lowest_mixture_of_other_formulas": [{"formula": "RuZn3", "space_group": "I4/mmm", "share_of_atoms": 0.296, "formation_energy_eV_per_atom": -0.175, "structure_is_from": "the Materials Project"}, {"formula": "Ca2C3", "space_group": "C2/m", "share_of_atoms": 0.278, "formation_energy_eV_per_atom": -0.28, "structure_is_from": "our own calculations"}, {"formula": "Ru", "share_of_atoms": 0.259}, {"formula": "CaZn2", "space_group": "Imma", "share_of_atoms": 0.167, "formation_energy_eV_per_atom": -0.318, "structure_is_from": "the Materials Project"}], "energy_above_that_mixture_meV_per_atom": -12}, "structure": {"cell": {"a": 4.072, "c": 5.519}, "sites": [["Ca", "1a", 0, 0, 0], ["Ru", "2e", 0, 0.5, 0.5], ["Zn", "2h", 0.5, 0.5, 0.221], ["C", "1b", 0, 0, 0.5]], "relaxed_in": "r²SCAN", "before_relaxation": {"source": "a calculated one from the Alexandria database", "space_group": "P4/mmm", "cell": {"a": 4.099, "c": 5.612}, "sites": [["Ca", "1a", 0, 0, 0], ["Ru", "2e", 0, 0.5, 0.5], ["Zn", "2h", 0.5, 0.5, 0.2193], ["C", "1b", 0, 0, 0.5]]}}, "notes_on_the_results": {"notes": ["The formation energy is relative to fcc Ca, hcp Ru, hcp Zn and graphite.", "No lower state came from starting with parallel or opposed spins. The first, coarse run had moments, which died in the relaxation."]}, "run_times": {"relaxation_and_ground_state": ["The learned potential PET-MAD, first guess at the structure, which DFT may not use (6 atoms): 14 s on 4 vCPUs (AMD EPYC).", "r²SCAN single point, 13 runs: from 4 s (6 atoms, 360 k-points, light settings) to 23 s (12 atoms, 200 k-points, spin-polarised, light settings) on 4 vCPUs (AMD EPYC), summing to 2.6 min.", "r²SCAN relaxation, 2 runs (6 atoms, 392 k-points, spin-polarised, 5 steps): 9 s each on 16 vCPUs (AMD EPYC).", "r²SCAN single point with band energies (6 atoms, 490 k-points, bands at 233 k-points): 11 s on 4 vCPUs (AMD EPYC).", "Together these used 17 vCPU-minutes."]}}